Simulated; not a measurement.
{"formula": "C6H12N2S2", "space_group": "P2_1/c", "property": "band gap under pressure", "method": {"name": "r²SCAN+rVV10, from cells of slightly less and more volume with the shape and atoms relaxed, at 0 K", "program": "dft", "known_error": "In our tests of r²SCAN on nine mostly stiff crystals without moments, the gap's dE/d ln V was on average 1.0 eV from the measured one and its dE/dP 7 meV per GPa, though a soft crystal's error per GPa can be many times that."}, "notes": ["Its molecules, chains or layers are only weakly bound to one another, so the modulus, and any slope per GPa, is rough.", "The remaining notes are on the crystal's structure and ground state.", "In a crystal of molecules, the gap in r²SCAN+rVV10 was typically 35 to 45% narrower than by G₀W₀ in our tests."], "caution": "Some of these results are doubtful; see the notes after them.", "structure": {"cell": {"a": 9.479, "b": 4.847, "c": 10.156, "beta": 123.11}, "sites": [["C", "4e", 0.0391, 0.1056, 0.0662], ["C", "4e", 0.2405, 0.6196, 0.8036], ["C", "4e", 0.3609, 0.09, 0.3035], ["H", "4e", 0.0422, 0.7128, 0.9695], ["H", "4e", 0.0599, 0.1571, 0.2724], ["H", "4e", 0.2433, 0.6889, 0.248], ["H", "4e", 0.2728, 0.6673, 0.9221], ["H", "4e", 0.3859, 0.2617, 0.3834], ["H", "4e", 0.48, -0.0019, 0.3333], ["N", "4e", 0.071, 0.5016, 0.712], ["S", "4e", 0.2488, 0.2096, 0.1013]], "relaxed_in": "r²SCAN+rVV10", "starting_structure": "a measured one from the Crystallography Open Database"}, "values": {"gap_slope_with_pressure_meV_per_GPa": -9.4, "gap_slope_with_log_volume_eV": 0.14, "least_direct_gap_slope_with_log_volume_eV": 0.35, "hydrostatic_bulk_modulus_GPa": 14.5}, "ground_state": {"method": "r²SCAN+rVV10", "program": "dft", "energy_above_hull_meV_per_atom": 147, "band_gap_eV": 4.16, "magnetic_order": "none"}, "notes_on_the_results": {"notes": ["With 2% less and more volume (steps of 0.02 in ln V), and the shape and atoms relaxed, the pressure changes by +0.32 and −0.26 GPa, which is a bulk modulus of 14.5 GPa. Each 1% of volume changes a by 0.29%, b by 0.47% and c by 0.24%, and the angles too.", "The r²SCAN+rVV10 gap changes by −3 meV when squeezed and by +3 meV when stretched, so dE/d ln V is 0.14 eV and dE/dP is −9.4 meV per GPa.", "The least direct gap changes by −7 meV when squeezed and by +7 meV when stretched, so its dE/d ln V is 0.35 eV and its dE/dP is −24.0 meV per GPa.", "A slope of under 1 eV in the volume is within the method's error, so even its sign is unsure.", "The remaining notes are on the crystal's structure and ground state.", "Its volume ends 6% smaller than in the measured structure from which it began. The calculation leaves out thermal and zero-point expansion.", "Another structure of this formula, in space group C2/c, made of separate C₆H₁₀N₂ and SH groups, lies 16 meV per atom below the crystal."]}, "run_times": {"this_property": ["r²SCAN+rVV10 relaxation in a fixed cell, 9 runs (44 atoms, 96 k-points): from 15 s (1 step) to 74 s (9 steps) on 16 vCPUs (Intel Xeon), summing to 5.1 min.", "r²SCAN+rVV10 single point with band energies, 3 runs (44 atoms, 32 k-points): from 8 s (bands at 36 k-points) to 14 s (bands at 59 k-points) on 16 vCPUs (Intel Xeon), summing to 32 s.", "Together these used 90 vCPU-minutes."]}}